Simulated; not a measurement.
{"formula": "NaCuTiS3", "space_group": "Pnma", "property": "point defect", "of": {"defect": "Ti vacancy"}, "method": {"name": "HSE06 supercell at one k-point, with the atoms held where r²SCAN left them after a search in PBEsol, and corrected for its size", "program": "VASP 6.6.1, with our DFT code for the band gap and the permittivities, and pydefect 0.10.1 for the correction"}, "notes": ["Charges from +2 to −4 were calculated, in a supercell of 72 atoms whose images lie 9.6 Å apart. There, at one mean-value k-point, away from Γ, VASP relaxed 48 defect structures with PBEsol, and then, with r²SCAN, the best at each charge that the defect held. A relaxation stops, often at its first step in the second functional, once it is predicted to gain under 4 meV more in the first or 8 meV in the second, and that gain is counted. One that runs out of steps may have up to 50 meV left. The size correction (after Kumagai and Oba) uses a static permittivity of 10 to 74 by axis, from our DFT code's perturbation theory with r²SCAN. That functional gives this crystal a direct gap of only 0.29 eV, so the permittivity is a rough one, from a coarse k-mesh that avoids the points of high symmetry.", "The remaining notes are on the crystal's structure and ground state.", "r²SCAN puts Cu's and Ag's filled d levels too high, so such a compound's gap is typically 0.6 to 1.1 eV too narrow, and can close."], "caution": "Some of these results are doubtful; see the notes after them.", "values": {}, "structure": {"cell": {"a": 12.886, "b": 3.572, "c": 9.587}, "sites": [["Na", "4c", 0.234, 0.25, 0.0421], ["Cu", "4c", 0.4885, 0.25, 0.5947], ["Ti", "4c", 0.0116, 0.25, 0.3258], ["S", "4c", 0.0948, 0.25, 0.5653], ["S", "4c", 0.3665, 0.25, 0.761], ["S", "4c", 0.401, 0.25, 0.3728]], "relaxed_in": "r²SCAN", "starting_structure": "a calculated one from the Materials Project"}, "ground_state": {"method": "r²SCAN", "program": "our DFT code", "energy_above_hull_meV_per_atom": 0, "magnetic_order": "none"}, "notes_on_the_results": {"notes": ["VASP then ran HSE06 on five of the defect's structures and on the perfect cell, with the atoms held. Those are the states that were stable in r²SCAN or might become so, and the hybrid hasn't tested any other charge. The valence-band top is the perfect cell's highest level, moved by r²SCAN's step from its k-point to the true top, and the gap of 1.0 eV is HSE06's by our DFT code.", "Its levels in HSE06 aren't settled, since not every run finished soundly.", "Counting from the valence-band top, the study from r²SCAN's energies, in the same gap, has (+2/0) at 0.03 eV; (0/−2) at 0.33 eV. Not all of that study's levels are settled.", "These further numbers aren't settled. By HSE06's own states, at +1, 0, −1 and −2, (+1/0) lies 0.12 eV above the valence-band top, (0/−1) lies 0.17 eV above the valence-band top and (−1/−2) lies 0.19 eV below the conduction-band bottom."], "on_the_method": {"known_error": "This sort of defect wasn't checked systematically, but donors' levels deeper than 0.1 eV were 0.3 eV from measured ones on average, and anion vacancies' 0.5 eV."}}, "run_times": {"this_property": ["Our DFT code, r²SCAN single point (24 atoms, 20 k-points): 12 s on 4 vCPUs (AMD EPYC).", "Our DFT code, HSE06 single point with band energies, 2 runs (24 atoms, 48 k-points): 2.6 min (bands at 1 k-point) and 3.3 min (bands at 5 k-points) on 32 vCPUs (AMD EPYC).", "Our DFT code, HSE06 single point (24 atoms, 48 k-points): 2.5 min on 32 vCPUs (AMD EPYC).", "Our DFT code, r²SCAN single point with band energies (24 atoms, 48 k-points, bands at 4 k-points): 13 s on 4 vCPUs (AMD EPYC).", "Our DFT code, r²SCAN DFPT permittivity and Born charges with their ground state (24 atoms, 24 k-points): 6.5 min on 16 vCPUs (AMD EPYC).", "Our DFT code, r²SCAN DFPT Γ-point phonons with their ground state (24 atoms, 24 k-points): 51 min on 16 vCPUs (AMD EPYC).", "pydefect, finite-size charge corrections, 47 runs: 2 to 4 s each on 4 vCPUs, summing to 2.0 min.", "Its runs, timed or not, include those on the perfect crystal, and the semilocal search for the defect's structures."]}}